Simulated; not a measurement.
{"formula": "NaMg2RuH7", "space_group": "P6_3/mmc", "property": "relaxed structure and formation energy", "method": {"name": "r²SCAN", "program": "dft", "known_error": "On compounds other than oxides and halides in our tests, it missed measured formation enthalpies by 0.06 eV per atom and volumes by 1.6% on average. Its competing phases and elements may have used any of our builds. Put on one zero, their energies agreed within 0.13 meV per atom in nine of ten, but about one magnetic run in fifty ended in another state."}, "notes": ["A learned potential took the relaxation's first steps, and DFT finished it. No distortion of lower symmetry was looked for, except any that an order of spins or orbitals brings, so the crystal may be unstable against one.", "The hull is built from a list of measured and predicted phases of these elements, in the same method. Most of those were relaxed by a learned potential and then loosely by DFT, which in a few left the potential's cell as it was.", "In our tests the cohesive energies of 22 transition metals missed by 0.4 eV per atom on average, and a compound carries its elements' errors in proportion.", "The formation energy leaves out zero-point energy, which matters with so much hydrogen.", "A label such as H1 counts that element's sites, in the structure's order.", "The formation energy is relative to bcc Na, hcp Mg, hcp Ru and H₂ molecules.", "Our list of phases has no other structure of this formula, so none was compared.", "The gap in r²SCAN is typically 20 to 30% too narrow, by our tests."], "structure": {"cell": {"a": 4.643, "c": 11.606}, "sites": [["Na", "2b", 0, 0, 0.25], ["Mg", "4f", "1/3", "2/3", 0.0744], ["Ru", "2a", 0, 0, 0], ["H", "2c", "1/3", "2/3", 0.25], ["H", "12k", 0.1684, 0.3368, 0.5855]], "relaxed_in": "r²SCAN", "before_relaxation": {"source": "a guess, made by putting other elements into another crystal's structure, and relaxing or resizing it with learned potentials", "space_group": "P6_3/mmc", "cell": {"a": 4.657, "c": 11.71}, "sites": [["Na", "2b", 0, 0, 0.25], ["Mg", "4f", "1/3", "2/3", 0.0725], ["Ru", "2a", 0, 0, 0], ["H", "2c", "1/3", "2/3", 0.25], ["H", "12k", 0.1677, 0.3354, 0.5855]]}}, "values": {"formation_energy_eV_per_atom": -0.392, "energy_above_hull_meV_per_atom": 4, "cohesive_energy_eV_per_atom": 2.86, "band_gap_eV": 3.47, "gap_is_direct": true, "least_direct_gap_eV": 3.47, "density_g_per_cm3": 2.75, "volume_Å3_per_atom": 9.85, "magnetic_order": "none", "dimensions_of_bonding": 3, "is_polar": false, "nearest_neighbours_Å": {"Ru–H": 1.68, "Mg–H": 2.04, "Na–H": 2.34}, "neighbours": {"Na": "9 H (6 at 2.34 and 3 at 2.68 Å)", "Mg": "10 H (1 at 2.04, 3 at 2.28 and 6 at 2.33 Å)", "Ru": "6 H at 1.68 Å [RuH₆ octahedron]", "H1": "2 Mg at 2.04 Å (180° apart) and 3 Na at 2.68 Å", "H2": "1 Ru at 1.68 Å, 3 Mg (1 at 2.28 and 2 at 2.33 Å) and 1 Na at 2.34 Å"}, "shortest_distances_of_other_pairs_Å": {"Mg–Ru": 2.82, "Na–Ru": 2.9, "Mg–Mg": 3.19, "Na–Mg": 3.37}, "lowest_mixture_of_other_formulas": [{"formula": "Na2Mg2RuH8", "space_group": "Pbam", "share_of_atoms": 0.591, "formation_energy_eV_per_atom": -0.392, "structure_is_from": "OQMD"}, {"formula": "Mg2RuH6", "space_group": "Fm-3m", "share_of_atoms": 0.409, "formation_energy_eV_per_atom": -0.403, "structure_is_from": "the Materials Project"}], "energy_above_that_mixture_meV_per_atom": 4}, "notes_on_the_results": {"notes": ["Through its 9 H, Na shares faces with 6 Mg and 2 Ru, and corners with 6 Na and 6 Mg. Through its 10 H, Mg shares faces with 3 Na, 3 Mg and 3 Ru, and corners with 3 Na and 7 Mg. Through its 6 H, Ru shares faces with 2 Na and 6 Mg.", "The relaxed crystal is itself among the listed phases, one built by analogy with a form of LiMg₂RuH₇.", "No moments survive from a start with parallel spins.", "The band gap is direct, at M."]}, "run_times": {"relaxation_and_ground_state": ["The learned potential PET-MAD, first guess at the structure, which DFT may not use (22 atoms): 12 s on 4 vCPUs (AMD EPYC).", "r²SCAN single point, 2 runs (22 atoms): 7 s (50 k-points, spin-polarised) and 11 s (256 k-points) on 4 vCPUs.", "r²SCAN relaxation (22 atoms, 50 k-points, 5 steps): 8 s on 4 vCPUs (AMD EPYC).", "r²SCAN single point with band energies (22 atoms, 50 k-points, bands at 45 k-points): 6 s on 16 vCPUs (AMD EPYC).", "r²SCAN single point with band energies, 2 runs (22 atoms, 50 k-points): 6 s (bands at 10 k-points) and 10 s (bands at 24 k-points) on 4 vCPUs (Intel Xeon).", "Together these used 5.2 vCPU-minutes."]}}